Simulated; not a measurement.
{"formula": "VGa", "space_group": "P2_1/m", "property": "orbital make-up of the electronic states", "method": {"name": "r²SCAN, with Löwdin's projections of the states", "program": "our DFT code", "known_error": "In our tests on 61 crystals, our DFT code and VASP agreed within 0.05 eV on a centre and 1 point on a share nine times in ten, but another choice of orbitals often changes a share by 10 to 60% of itself, and typically moves a centre by 0.1 eV, or by 0.3 for an early metal's d and 0.7 for a metal's p."}, "notes": ["Our DFT code projects the states on free atoms' orbitals, made orthogonal by Löwdin's method, and our own script averages over energy, so counts and shares are approximate.", "A shell's centre is the mean energy of the middle 80% of its filled states, over all its element's atoms, and its marks are the means around their 10% and 90% points. Its count includes its share of the bonds, so a formally empty shell has one too.", "Energies are from the Fermi level, and states are counted down to −17 eV. A shell may have gaps between its marks, so its centre is a mean and needn't be a level. Weight in a distant band can pull a mark far out, and the centre too.", "Densities of states are of both spins, and are converged to about 5%, except beside narrow peaks and in dips. Those at the Fermi level are averaged over about 0.1 eV, so beside a steep edge they take in its tail.", "The rest of the states lies in shells that aren't named, such as most elements' outer s, or in no orbital, as between the atoms. Most metals' empty p shells aren't projected on, so their neighbours' counts and shares take in part of that weight.", "The remaining notes are on the crystal's structure and ground state.", "r²SCAN can give a metal moments that are too large, or that the real one lacks, and can choose the wrong order.", "r²SCAN's large moments on V made several metals' volumes over 5% too large in our tests."], "values": {"filled_shells": {"V 3d": {"electrons_per_atom": 4.0, "centre_eV": -1.9, "lower_mark_eV": -4.3, "upper_mark_eV": -0.8}, "Ga 4s": {"electrons_per_atom": 1.1, "centre_eV": -7.57, "lower_mark_eV": -10.5, "upper_mark_eV": -3.7}, "Ga 4p": {"electrons_per_atom": 2.4, "centre_eV": -4.03, "lower_mark_eV": -8.5, "upper_mark_eV": -1.5}}, "states_at_the_fermi_level_per_eV_per_atom": 0.14, "mean_states_per_eV_per_atom_in_ranges_from_the_fermi_level": {"−1.5 to 0 eV": 0.65, "−0.3 to 0 eV": 0.08, "0 to 0.3 eV": 0.23, "0 to 1.5 eV": 0.86}, "shares_at_the_fermi_level_percent": {"V 3d": 66, "Ga 4p": 21, "Ga 4s": 7, "the rest": 7}, "states_at_the_fermi_level_per_eV_per_atom_of_its_element": {"V 3d": 0.18, "Ga 4s": 0.019, "Ga 4p": 0.058}}, "structure": {"cell": {"a": 2.731, "b": 4.441, "c": 4.759, "beta": 93.86}, "sites": [["V", "2e", 0.0808, 0.25, 0.3492], ["Ga", "2e", 0.5067, 0.25, 0.8374]], "relaxed_in": "r²SCAN", "starting_structure": "a calculated one from the Alexandria database"}, "ground_state": {"method": "r²SCAN", "program": "our DFT code", "energy_above_hull_meV_per_atom": 0, "magnetic_order": "antiferromagnetic"}, "notes_on_the_results": {"notes": ["Within 1.5 eV of the Fermi level the density of states, per eV and atom and averaged over about 0.1 eV, is highest (1.60) at the upper end of that range. Within 1.5 eV of the Fermi level it is lowest (0.072) at −0.15 eV."]}, "run_times": {"this_property": ["Our DFT code, r²SCAN single point with density of states (8 atoms, 448 k-points, 2,520-point k-mesh for the density of states, spin-polarised): 48 s on 16 vCPUs (Intel Xeon)."]}}